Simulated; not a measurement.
{"what": "the Al 2p XPS line, atom by atom", "series": ["the Al 2p line in this stack, by the atom's bonds and depth, with typical atoms of the commonest and the most unlike bondings", "the core lines of amorphous Al₂O₃ between electrodes, by the electrode", "the Al 2p line of Al in each bonding at an interface, from that of the amorphous Al₂O₃ there, by the stack"], "stack": "amorphous Al₂O₃ between Pt(111) electrodes", "model": "The clean cell has 220 atoms and an area of 101 Å², with sides of 10.0 and 10.0 Å. It repeats the electrode and the oxide with no vacuum, so it's a shorted capacitor with two interfaces, whose outer planes of metal are 18.4 Å apart. The electrode is 5 atomic planes of fcc Pt(111). It has r²SCAN's lattice. The oxide has its exact formula, with no further oxygen for the electrode. So thin a glass lies partly in layers along the electrodes. In r²SCAN this glass's bands lie about 0.5 eV lower in its middle than near its faces, which a charged defect feels. The learned potential PET-MAD melted the oxide and cooled it over 19 ps to its bulk's density, with springs that kept the electrode whole and the layers from mixing. r²SCAN took the lowest of 3 such stacks, tried 14 local disturbances on it (none of the last round lowered it by over 0.06 eV), and relaxed its atoms and period. It is one model, and a real interface has many structures. A barrier comes from a straight line through the oxide's inner potentials, extended towards the metal, though in a glass they can bend. ", "method": "XPS binding energies by ΔSCF in VASP 6.6.1, with plane waves to 420 eV and PAW potentials, in the meta-GGA r²SCAN, the meta-GGA LAK and the GGA PBEsol, each self-consistent. A binding energy is the total energy with one core electron taken from one atom, less the ground state's, with the atoms held. The valence electrons relax about the hole. The hole is spherical and has no spin, and the other core electrons are frozen, so there are no multiplets, spin–orbit splittings, satellites or widths. The structures were relaxed beforehand in our DFT code's r²SCAN. The runs have the one k-point (¼, ¼, 0), 0.2 eV of Gaussian smearing and no spin. The electron goes to the Fermi level, so the cell stays neutral. The hole's periodic images are removed by this study's own model of a Gaussian charge between grounded plates, with the oxide's calculated optical permittivity. The metal's electrons screen the hole, partly on its own atom, whose gain is counted in the bands within about 1 eV of the Fermi level. Holes are made only in the metal and within about 5.5 Å of it, since in so small a cell a further one and its images can pull the oxide's conduction band down to the Fermi level. The PAW files are Al_GW, O and Pt_sv_GW. Where mixing didn't settle, a run went on by direct minimisation, and any error from FEXCP is that first try's.", "known_errors": "Against measurements, this study's HSE06 values (r²SCAN's at metals) were off on average by 0.32 eV (28.4%) in 55 shifts of atoms at interfaces or defects (with the right sign in 50 of the 51 of 0.3 eV or more), 0.33 eV (12.1%) in 16 shifts between layers (with the right sign in 16 of the 16 of 0.3 eV or more) and 0.42 eV (42% of a typical shift of 1 eV) in 38 lines counted from another element's or from a metal's Fermi level. Our marks are 25% with nine right signs in ten for each of the first two groups, and 0.5 eV for the third. By those, the first misses. Without GeO₂'s values, whose miss led us to change Ge's PAW file, the first group was 0.29 eV (26.6%) off, and the first misses. 49 more measured values have no calculated one. A measured peak's assignment to a bonding is itself often inferred, and some were measured on another shell, as Ga's and Ge's 3d. As a test of the frozen core, HSE06's shifts between gas molecules were set against all-electron ΔSCF in PySCF: Al 2p was, on average over 2 shifts, 0.15 eV (12%) off. The oxide's binding energies include this model's interface dipole, and are probably too high: against 18 measurements, such stacks' barriers for electrons in our DFT code's HSE06 were 0.8 eV off on average (25%) with oxidised interfaces and 1.3 eV (42%) with stoichiometric ones, mostly too low. In r²SCAN, in two stacks on Ru, a 4 × 4 mesh of k-points lowered the metal's line by 0.12 to 0.13 eV, which can be most of a metal atom's shift, and six of the oxide's by up to 0.06 eV (6% of a shift of 1 eV). In four stacks, twice the area moved eight of the oxide's lines by −0.07 to +0.12 eV. It raised most those whose hole draws part of an electron into the oxide, as happens where the barrier is low. ", "conventions": "A shift is positive where the binding energy is higher, and counts from a layer's mean line in the clean stack: Al 2p from that of the amorphous Al₂O₃. A mean line is that of the layer's regular inner atoms, with their mean initial state and the mean screening of up to three of them. In the oxide they are those 3 to 5.5 Å from the metal, which screens them more than it would a thick film, and so unevenly that this zero is uncertain by a few tenths of an eV. A shift's initial-state part is that of the core's Kohn–Sham level in the ground state, and its final-state part is the rest, which comes from how the hole is screened. Each binding energy is calculated as a difference from the same line in a gas, and put on an absolute scale by the measured Al 2p at 79.33 eV in Al(C₅H₇O₂)₃ (as given in Schaaf, Lawrence Berkeley Laboratory preprint LBL-4176, 1975, on an old scale that is probably about 0.2 eV low). A shift uses no measured value. Bader charges are our DFT code's, in r²SCAN, without the hole. Atoms keep their numbers in the clean stack. A depth counts from the plane that divides two layers, which an interface's own atoms can lie on either side of.", "mean_lines": [{"line": "Al 2p", "layer": "amorphous Al₂O₃", "inner_atoms": 19, "of_which_a_hole_counts_in_the_mean": 3, "shift_eV": "the zero", "Al 2p binding energy from the Fermi level, eV": {"r²SCAN": 73.94, "LAK": 74.02, "PBEsol": 73.95}, "standard_deviation_of_their_initial_state_shifts_in_PBEsol_eV": 0.4, "part of the line that is screening by the other layers, in the continuum model, eV": -0.55}], "atoms_with_a_hole": [{"atom": "Al76", "place": "2.1 Å into the amorphous Al₂O₃ from the electrode's outer plane at interface 1", "bonds_angstrom": {"O129": 1.742, "O144": 1.762, "O183": 1.777, "Pt61": 2.448}, "bader_charge": 2.51, "Al 2p shift, eV": {"r²SCAN": -1.04, "LAK": -1.11, "PBEsol": -0.9}, "parts_of_PBEsol's_shift_eV": {"initial_state": -0.32, "final_state": -0.58}, "Al 2p binding energy from the Fermi level, eV": {"r²SCAN": 72.91, "LAK": 72.91, "PBEsol": 73.05}, "its_gain_of_electrons_with_the_hole_in_r²SCAN": 0.02}, {"atom": "Al107", "place": "2.2 Å into the amorphous Al₂O₃ from the electrode's outer plane at interface 1", "bonds_angstrom": {"O87": 1.752, "O162": 1.786, "O118": 1.8, "Pt66": 2.547, "Pt63": 2.729}, "bader_charge": 2.52, "Al 2p shift, eV": {"r²SCAN": -0.67, "LAK": -0.74, "PBEsol": -0.55}, "parts_of_PBEsol's_shift_eV": {"initial_state": -0.03, "final_state": -0.52}, "Al 2p binding energy from the Fermi level, eV": {"r²SCAN": 73.27, "LAK": 73.28, "PBEsol": 73.4}, "its_gain_of_electrons_with_the_hole_in_r²SCAN": 0.03}, {"atom": "Al111", "place": "2.9 Å into the amorphous Al₂O₃ from the electrode's outer plane at interface 1", "bonds_angstrom": {"O162": 1.743, "O178": 1.762, "O134": 1.77, "O197": 1.787}, "bader_charge": 2.57, "Al 2p shift, eV": {"r²SCAN": -0.36, "LAK": -0.39, "PBEsol": -0.39}, "parts_of_PBEsol's_shift_eV": {"initial_state": -0.25, "final_state": -0.14}, "Al 2p binding energy from the Fermi level, eV": {"r²SCAN": 73.58, "LAK": 73.63, "PBEsol": 73.56}, "its_gain_of_electrons_with_the_hole_in_r²SCAN": 0.0}, {"atom": "Al217", "place": "3.4 Å into the amorphous Al₂O₃ from the electrode's outer plane at interface 1", "bonds_angstrom": {"O151": 1.861, "O183": 1.87, "O112": 1.955, "O158": 1.974, "O180": 2.029, "O213": 2.116}, "bader_charge": 2.59, "Al 2p shift, eV": {"r²SCAN": 0.34, "LAK": 0.36, "PBEsol": 0.31}, "parts_of_PBEsol's_shift_eV": {"initial_state": 0.4, "final_state": -0.09}, "Al 2p binding energy from the Fermi level, eV": {"r²SCAN": 74.29, "LAK": 74.38, "PBEsol": 74.26}, "its_gain_of_electrons_with_the_hole_in_r²SCAN": 0.0}, {"atom": "Al146", "place": "3.9 Å into the amorphous Al₂O₃ from the electrode's outer plane at interface 1", "bonds_angstrom": {"O114": 1.786, "O87": 1.805, "O191": 1.875, "O113": 1.902, "O158": 2.051, "O213": 2.272}, "bader_charge": 2.6, "Al 2p shift, eV": {"r²SCAN": -0.01, "LAK": 0.01, "PBEsol": -0.02}, "parts_of_PBEsol's_shift_eV": {"initial_state": -0.11, "final_state": 0.09}, "Al 2p binding energy from the Fermi level, eV": {"r²SCAN": 73.94, "LAK": 74.03, "PBEsol": 73.93}, "its_gain_of_electrons_with_the_hole_in_r²SCAN": 0.0}, {"atom": "Al126", "place": "3.9 Å into the amorphous Al₂O₃ from the electrode's outer plane at interface 1", "bonds_angstrom": {"O159": 1.809, "O178": 1.838, "O177": 1.868, "O183": 1.868, "O112": 2.019}, "bader_charge": 2.59, "Al 2p shift, eV": {"r²SCAN": 0.24, "LAK": 0.24, "PBEsol": 0.25}, "parts_of_PBEsol's_shift_eV": {"initial_state": 0.15, "final_state": 0.1}, "Al 2p binding energy from the Fermi level, eV": {"r²SCAN": 74.19, "LAK": 74.26, "PBEsol": 74.2}, "its_gain_of_electrons_with_the_hole_in_r²SCAN": 0.0}, {"atom": "Al96", "place": "4.1 Å into the amorphous Al₂O₃ from the electrode's outer plane at interface 1", "bonds_angstrom": {"O101": 1.726, "O189": 1.776, "O114": 1.804, "O175": 1.862, "O158": 2.003}, "bader_charge": 2.58, "Al 2p shift, eV": {"r²SCAN": -0.61, "LAK": -0.6, "PBEsol": -0.65}, "parts_of_PBEsol's_shift_eV": {"initial_state": -0.64, "final_state": -0.01}, "Al 2p binding energy from the Fermi level, eV": {"r²SCAN": 73.33, "LAK": 73.42, "PBEsol": 73.3}, "its_gain_of_electrons_with_the_hole_in_r²SCAN": 0.0}, {"atom": "Al148", "place": "5.4 Å into the amorphous Al₂O₃ from the electrode's outer plane at interface 2", "bonds_angstrom": {"O219": 1.748, "O115": 1.761, "O188": 1.796, "O208": 1.807}, "bader_charge": 2.58, "Al 2p shift, eV": {"r²SCAN": 0.48, "LAK": 0.46, "PBEsol": 0.46}, "parts_of_PBEsol's_shift_eV": {"initial_state": 0.12, "final_state": 0.34}, "Al 2p binding energy from the Fermi level, eV": {"r²SCAN": 74.42, "LAK": 74.48, "PBEsol": 74.41}, "its_gain_of_electrons_with_the_hole_in_r²SCAN": 0.0}, {"atom": "Al94", "place": "2.3 Å into the amorphous Al₂O₃ from the electrode's outer plane at interface 2", "bonds_angstrom": {"O164": 1.743, "O115": 1.779, "O78": 1.83, "Pt10": 2.458}, "bader_charge": 2.51, "Al 2p shift, eV": {"r²SCAN": -0.53, "LAK": -0.61, "PBEsol": -0.41}, "parts_of_PBEsol's_shift_eV": {"initial_state": 0.13, "final_state": -0.54}, "Al 2p binding energy from the Fermi level, eV": {"r²SCAN": 73.42, "LAK": 73.41, "PBEsol": 73.54}, "its_gain_of_electrons_with_the_hole_in_r²SCAN": 0.02}, {"atom": "Al194", "place": "2.2 Å into the amorphous Al₂O₃ from the electrode's outer plane at interface 2", "bonds_angstrom": {"O135": 1.801, "O78": 1.83, "O196": 1.865, "Pt12": 2.452, "Pt9": 2.832}, "bader_charge": 2.47, "Al 2p shift, eV": {"r²SCAN": -0.33, "LAK": -0.39, "PBEsol": -0.23}, "parts_of_PBEsol's_shift_eV": {"initial_state": 0.43, "final_state": -0.66}, "Al 2p binding energy from the Fermi level, eV": {"r²SCAN": 73.62, "LAK": 73.63, "PBEsol": 73.72}, "its_gain_of_electrons_with_the_hole_in_r²SCAN": 0.04}], "agreement_of_the_functionals_on_those_shifts": {"margin": 0.1, "all methods": {"on_each_atom's_sign": {"agree": 9, "disagree": 0, "too_close_to_tell": 1}, "on_each_pair's_order": {"agree": 39, "disagree": 0, "too_close_to_tell": 6}}, "LAK against r²SCAN": {"on_each_atom's_sign": {"agree": 9, "disagree": 0, "too_close_to_tell": 1}, "on_each_pair's_order": {"agree": 40, "disagree": 0, "too_close_to_tell": 5}, "mean_difference": -0.028, "mean_absolute_difference_as_percent_of_the_mean_size": 8.2, "mean_absolute_difference_in_changes_between_atoms_as_percent_of_their_mean_size": 8.0}, "PBEsol against r²SCAN": {"on_each_atom's_sign": {"agree": 9, "disagree": 0, "too_close_to_tell": 1}, "on_each_pair's_order": {"agree": 40, "disagree": 0, "too_close_to_tell": 5}, "mean_difference": 0.036, "mean_absolute_difference_as_percent_of_the_mean_size": 13.4, "mean_absolute_difference_in_changes_between_atoms_as_percent_of_their_mean_size": 14.3}}, "PBEsol's initial-state shifts of all the Al atoms, with no hole": [{"layer": "amorphous Al₂O₃", "bonded_to": "four O", "atoms": 23, "mean_eV": 0.09, "range_eV": [-0.8, 0.89]}, {"layer": "amorphous Al₂O₃", "bonded_to": "five O", "atoms": 24, "mean_eV": 0.29, "range_eV": [-0.64, 0.92]}, {"layer": "amorphous Al₂O₃", "bonded_to": "six O", "atoms": 5, "mean_eV": 0.27, "range_eV": [-0.33, 0.86]}, {"layer": "amorphous Al₂O₃", "bonded_to": "three O and one Pt", "atoms": 2, "mean_eV": -0.1, "range_eV": [-0.32, 0.13]}, {"layer": "amorphous Al₂O₃", "bonded_to": "three O and two Pt", "atoms": 4, "mean_eV": 0.05, "range_eV": [-0.26, 0.43]}], "median minutes for one hole on 32 CPUs, with each functional starting from the last one's orbitals": {"PBEsol": 12.1, "r²SCAN": 21.6, "LAK": 9.2}, "run_times": ["single points of the ground state in VASP, in PBEsol, then r²SCAN, then LAK (220 atoms): 2,594 s on 32 vCPUs (Intel Xeon).", "single points with a core hole in VASP, in PBEsol, then r²SCAN, then LAK, 10 runs (220 atoms): 1,615 to 4,017 s each on 32 vCPUs (AMD EPYC, Intel Xeon)."]}